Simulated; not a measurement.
{"formula": "Ta2MnFe", "space_group": "P4/mmm", "property": "magnetic moments under pressure", "method": {"name": "r²SCAN, from cells of slightly less and more volume with the shape and atoms relaxed, at 0 K", "program": "dft", "known_error": "In our tests of r²SCAN on three strongly magnetic metals, the net moment's fall with pressure was within 12% of the measured one in two of them, but three times too small in YFe₂, and in 29 crystals whose d ln m/d ln V was 1 or more, another meta-GGA found no magnetic order in half, and typically differed by a factor of two in the rest."}, "notes": ["The values leave out spin–orbit coupling.", "The remaining notes are on the crystal's structure and ground state.", "r²SCAN puts the magnetic metals Cr, Fe and Co too low in energy beside many of their compounds, so one that has been made can seem unstable, most of all where that element is among its competing phases.", "r²SCAN can give a metal moments that are too large, or that the real one lacks, and can choose the wrong order."], "values": {"log_moment_slope_with_log_volume": 2.41, "hydrostatic_bulk_modulus_GPa": 234}, "structure": {"cell": {"a": 3.057, "c": 6.08}, "sites": [["Ta", "2g", 0, 0, 0.2488], ["Mn", "1c", 0.5, 0.5, 0], ["Fe", "1d", 0.5, 0.5, 0.5]], "relaxed_in": "r²SCAN", "starting_structure": "a calculated one from the Alexandria database"}, "ground_state": {"method": "r²SCAN", "program": "dft", "energy_above_hull_meV_per_atom": 33, "magnetic_order": "ferromagnetic"}, "notes_on_the_results": {"notes": ["With 2% less and more volume (steps of 0.02 in ln V), and the shape and atoms relaxed, in the same magnetic order, the pressure changes by +4.88 and −4.47 GPa, which is a bulk modulus of 234 GPa. Each 1% of volume changes a by 0.32% and c by 0.35%.", "The integral of the spin density's size, which is 0.54 μB per atom, changes by −4.70% when squeezed and by +4.94% when stretched, so d ln m/d ln V is 2.41. The net moment changes by −0.016 and +0.019 μB per formula unit."]}, "run_times": {"this_property": ["r²SCAN relaxation in a fixed cell, 5 runs (4 atoms, 3,584 k-points, spin-polarised): from 12 s (1 step) to 23 s (3 steps) on 16 vCPUs (AMD EPYC), summing to 87 s."]}}